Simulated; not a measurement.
{"formula": "Cd2TeSe", "space_group": "I-42d", "property": "point defect", "of": {"defect": "interstitial Se"}, "method": {"name": "HSE06 supercell at one k-point, with the atoms held where r²SCAN+rVV10 left them after a search in PBEsol, and corrected for its size", "program": "VASP 6.6.1, with our DFT code for the band gap and the permittivities, and pydefect 0.10.1 for the correction", "known_error": "This sort of defect wasn't checked systematically, but donors' levels deeper than 0.1 eV were 0.3 eV from measured ones on average, and anion vacancies' 0.5 eV."}, "notes": ["Charges from +2 to −2 were calculated, in a supercell of 48 atoms whose images lie 11.8 Å apart. There, at one mean-value k-point, away from Γ, VASP relaxed 17 defect structures with PBEsol, and then, with r²SCAN+rVV10, the best at each charge that the defect held. A relaxation stops, often at its first step in the second functional, once it is predicted to gain under 4 meV more in the first or 8 meV in the second, and that gain is counted. One that runs out of steps may have up to 50 meV left. The size correction (after Kumagai and Oba) uses a static permittivity of 10.3.", "Only its likeliest places were calculated, so a lower one may have been missed. Only the nearest neighbours are listed, so longer bonds may be left out.", "The remaining notes are on the crystal's structure and ground state.", "Without spin–orbit coupling, a narrow gap in r²SCAN+rVV10 of a compound of Sb, Te, Hg or Tl can be too wide as well as too narrow.", "With spin–orbit coupling a gap in r²SCAN+rVV10 is usually too narrow, so it needn't be nearer the real one than the gap without."], "caution": "Some of these results are doubtful; see the notes after them.", "structure": {"cell": {"a": 6.308, "c": 12.609}, "sites": [["Cd", "8d", 0.2721, 0.25, 0.125], ["Te", "4a", 0, 0, 0], ["Se", "4b", 0, 0, 0.5]], "relaxed_in": "r²SCAN+rVV10", "starting_structure": "a calculated one from the Alexandria database"}, "values": {"host_band_gap_eV": 1.47, "stable_charges": [2, 0], "transition_levels": [{"charges": "+2/0", "above_valence_band_eV": 0.29, "below_conduction_band_eV": 1.18}]}, "ground_state": {"method": "r²SCAN+rVV10", "program": "our DFT code", "energy_above_hull_meV_per_atom": 7, "magnetic_order": "none"}, "notes_on_the_results": {"notes": ["VASP then ran HSE06 on three of the defect's structures and on the perfect cell, with the atoms held. Those are the states that were stable in r²SCAN or might become so, and the hybrid hasn't tested any other charge. The valence-band top is the perfect cell's highest level, moved by r²SCAN's step from its k-point to the true top, and the gap of 1.5 eV is HSE06's by our DFT code. These values leave out spin–orbit coupling, which narrows the ground state's gap by 0.19 eV.", "As the Fermi level rises through the gap, the defect's charge goes from +2 to 0. (+2/0) lies 0.29 eV above the valence-band top and 1.18 eV below the conduction-band bottom. It takes more than one electron at once (negative U), and there the charge +1 lies 0.11 eV higher. No negative state was found to be stable in the gap.", "Counting from the valence-band top, the study from r²SCAN+rVV10's energies, in the same gap, has (+2/0) at 0.23 eV.", "At a charge of 0, it has 1 Se at 2.43 Å and 2 Cd at 2.61 to 2.67 Å, and one Se atom has moved 1.4 Å away from it. At a charge of +2, it has 2 Te at 2.61 Å and 1 Cd at 2.69 Å, and one Cd atom has moved 1.3 Å away from it.", "That near the valence-band top, and at so high a charge, (+2/0) may not lie in the gap at all, given the error of the correction for the cell's size."]}, "run_times": {"this_property": ["Our DFT code, r²SCAN single point, 2 runs (8 atoms): 8 s (36 k-points) and 12 s (147 k-points) on 4 vCPUs (AMD EPYC).", "Our DFT code, r²SCAN single point with band energies, 3 runs (8 atoms): from 8 s (75 k-points, bands at 4 k-points) to 13 s (36 k-points, bands at 39 k-points) on 4 vCPUs (AMD EPYC), summing to 30 s.", "Our DFT code, HSE06 single point (8 atoms, 75 k-points): 37 s on 16 vCPUs (AMD EPYC).", "Our DFT code, r²SCAN DFPT Γ-point phonons, permittivity and Born charges with their ground state (8 atoms, 5×5×5 k-mesh, 7×7×7 k-mesh for the density and further k-points of its own for the field's response): 2.1 min on 16 vCPUs (AMD EPYC).", "pydefect, finite-size charge corrections, 17 runs: 2 to 3 s each on 4 vCPUs, summing to 38 s.", "Its runs, timed or not, include those on the perfect crystal, and the semilocal search for the defect's structures."]}}